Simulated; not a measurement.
{"material": "MgEr on Si(001)", "family": "metallic compounds on silicon and germanium", "design": {"semiconductor": "Si", "face": "(001)", "contact": "MgEr"}, "name": "MgEr on Si(001)", "semiconductor": "Si", "semiconductor_face": "(001)", "contact": "MgEr", "contact_structure": "relaxed from COD 1524576", "contact_space_group": "Pm-3m", "spin": "none, so any magnetic order is left out", "terminating_element": null, "segregated_element": null, "method": "Periodic cells of alternating semiconductor and contact, each with two interfaces and its own orientation of the contact, which takes the strain. The learned potential PET-MAD chose each cell's endings and arrangement. Our DFT code then relaxed all but the semiconductor's middle in r²SCAN (PAW, 480 eV). A barrier joins r²SCAN's Fermi level to the bulk's HSE06 band edges through the electrostatic potential in that middle, with spin–orbit coupling in the valence edge. It and the interface energy are means of the cell's two interfaces. The interface energy is against the bulk semiconductor and the strained contact, whose strain energy is the learned potential's, at the chemical potentials given, which are in the middle of any range that is left free, and against the pure element for any added atoms. That with no reservoir has each cell at the potentials that favour it least, of those that the two crystals allow. A relaxation has settled once its forces are under 0.12 eV/Å and the next step promises under 0.03 eV, or once they are under 0.35 eV/Å and two steps have gained under 0.03 eV.", "check_against_measurements": {"summary": "This method failed its comparison with measurements on such contacts. Against published barriers of 12 compound contacts on Si and Ge, half of them sputtered nitrides and most with one reading, it was 0.30 eV off (root mean square). The difference between two contacts was 0.36 eV off, which is worse than the 0.26 eV of predicting none, and had the right sign in only 7 of 18 pairs that differ by 0.2 eV or more. Three of the nitrides, including the worst miss, had an amorphous layer at the interface, which the calculation lacks, but it fails without them too. SiGe and interface energies are unchecked. So these values are this method's, and aren't known to be a real contact's.", "properties": {}}, "known_limit": "Where our DFT code holds a lanthanide's 4f shell in the core, it uses pslibrary's PAW files with an added f projector. That projector was set by agreement with VASP, so a repeat in VASP isn't wholly independent.", "notes": ["the 4f electrons of Er are held in the core, as for a trivalent atom", "every interface is clean and at 0 K; the search lets the outer 3 to 4 Å of each crystal mix, which for a reactive metal can take up most or all of the contact, as that may be only 11 Å thick", "the search is short and can miss the lowest arrangement, and the barriers have no image lowering or band bending", "the k-mesh is shifted to leave out the zone's centre, so states at a band's very edge aren't sampled; a negative barrier means that the Fermi level lies in the band, and its size is rough", "VASP supplied the band edges' small steps from the k-mesh to the true extrema, and the spin–orbit shift", "the learned potential was given Y in place of Er"], "caution": "Some of these results are doubtful; see the notes after them.", "electron_barrier_eV": 0.05, "hole_barrier_eV": 1.07, "hse06_band_gap_eV": 1.12, "interface_energy_J_per_m2": -0.72, "interface_energy_with_no_reservoir_J_per_m2": -0.66, "values_are": "means over the cells", "cells_without_a_result": 0, "barrier_standard_error_eV": 0.07, "barrier_standard_error_is": "from the 0.14 eV by which such a contact's cells usually scatter", "chemical_potentials_against_the_elements_eV": {"Si": 0.0, "Mg": -0.09, "Er": -0.09}, "cells": [{"contact_face": "(100)", "contact_strains_percent": [2.2, 2.2], "area_angstrom2": 59.2, "formula": "Er16Mg12Si64", "electron_barrier_eV": -0.02, "hole_barrier_eV": 1.14, "interface_energy_J_per_m2": -0.76, "k_mesh": [4, 4, 1], "largest_force_eV_per_angstrom": 0.039, "relaxation_settled": true, "thickest_mixed_layer_angstrom": 0.0, "contact_atoms": 28, "contact_atoms_over_3.6_angstrom_from_the_semiconductors": 12, "structure_from_the_learned_potential": {"lattice_angstrom": [[7.693, 0.0, 0.0], [0.0, 7.693, 0.0], [3.842, 1.909, 33.903]], "species": ["Mg", "Mg", "Mg", "Mg", "Er", "Er", "Er", "Er", "Si", "Si", "Si", "Si", "Si", "Si", "Si", "Si", "Si", "Si", "Si", "Si", "Si", "Si", "Si", "Si", "Si", "Si", "Si", "Si", "Si", "Si", "Si", "Si", "Si", "Si", "Si", "Si", "Si", "Si", "Si", "Si", "Si", "Si", "Si", "Si", "Si", "Si", "Si", "Si", "Si", "Si", "Si", "Si", "Si", "Si", "Si", "Si", "Si", "Si", "Si", "Si", "Si", "Si", "Si", "Si", "Si", "Si", "Si", "Si", "Si", "Si", "Si", "Si", "Er", "Er", "Er", "Er", "Mg", "Mg", "Mg", "Mg", "Er", "Er", "Er", "Er", "Mg", "Mg", "Mg", "Mg", "Er", "Er", "Er", "Er"], "cartesian_positions_angstrom": [[3.853, 5.776, -13.133], [7.699, 5.776, -13.133], [3.853, 1.928, -13.133], [7.699, 1.929, -13.133], [1.93, 3.854, -11.199], [5.776, 3.854, -11.198], [1.929, 7.7, -11.197], [5.776, 7.7, -11.197], [3.854, 1.931, -10.251], [3.854, 5.777, -10.251], [7.701, 1.931, -10.25], [7.701, 5.777, -10.25], [5.779, 5.774, -8.82], [1.933, 5.774, -8.82], [1.933, 1.928, -8.821], [5.779, 1.928, -8.821], [1.925, 7.696, -7.47], [5.773, 7.696, -7.47], [5.774, 3.85, -7.469], [1.924, 3.85, -7.47], [3.849, 3.847, -6.12], [3.849, 0.001, -6.12], [0.002, 3.847, -6.118], [0.002, 0.001, -6.119], [3.846, 5.77, -4.76], [3.846, 1.923, -4.76], [0.0, 5.77, -4.76], [0.0, 1.923, -4.76], [5.77, 1.923, -3.4], [5.77, 5.77, -3.4], [1.923, 1.923, -3.4], [1.923, 5.77, -3.4], [5.77, 3.846, -2.04], [5.77, 7.693, -2.04], [1.923, 3.846, -2.04], [1.923, 7.693, -2.04], [0.0, 0.0, -0.68], [0.0, 3.846, -0.68], [3.846, 0.0, -0.68], [3.846, 3.846, -0.68], [0.0, 1.923, 0.68], [0.0, 5.77, 0.68], [3.846, 1.923, 0.68], [3.846, 5.77, 0.68], [1.923, 5.77, 2.04], [1.923, 1.923, 2.04], [5.77, 5.77, 2.04], [5.77, 1.923, 2.04], [1.923, 7.693, 3.4], [1.923, 3.846, 3.4], [5.77, 7.693, 3.4], [5.77, 3.846, 3.4], [3.846, 3.846, 4.76], [3.846, 0.0, 4.76], [0.0, 3.846, 4.76], [0.0, 0.0, 4.76], [3.845, 5.769, 6.12], [3.844, 1.923, 6.12], [7.69, 5.769, 6.118], [7.69, 1.923, 6.118], [5.769, 1.919, 7.467], [1.92, 1.919, 7.467], [5.769, 5.765, 7.467], [1.92, 5.765, 7.466], [5.769, 7.688, 8.818], [5.769, 3.842, 8.818], [1.922, 7.688, 8.818], [1.922, 3.842, 8.817], [3.844, 7.687, 10.245], [7.69, 3.841, 10.245], [3.844, 3.841, 10.245], [7.69, 7.688, 10.245], [1.92, 5.763, 11.192], [5.767, 5.763, 11.192], [1.92, 1.917, 11.193], [5.767, 1.917, 11.193], [-0.002, 3.84, 13.125], [3.844, 3.84, 13.125], [3.844, 7.685, 13.125], [7.691, 7.685, 13.125], [5.764, 5.762, 15.078], [5.764, 1.916, 15.078], [1.918, 5.762, 15.078], [1.918, 1.916, 15.078], [7.692, 7.685, 16.948], [7.692, 3.839, 16.948], [3.845, 7.685, 16.948], [3.845, 3.839, 16.948], [5.766, 5.763, 18.82], [5.766, 1.916, 18.82], [1.92, 5.763, 18.82], [1.92, 1.916, 18.82]]}, "structure_relaxed_in_r2scan": {"lattice_angstrom": [[7.693, 0.0, 0.0], [0.0, 7.693, 0.0], [3.839, 1.913, 33.732]], "species": ["Mg", "Mg", "Mg", "Mg", "Er", "Er", "Er", "Er", "Si", "Si", "Si", "Si", "Si", "Si", "Si", "Si", "Si", "Si", "Si", "Si", "Si", "Si", "Si", "Si", "Si", "Si", "Si", "Si", "Si", "Si", "Si", "Si", "Si", "Si", "Si", "Si", "Si", "Si", "Si", "Si", "Si", "Si", "Si", "Si", "Si", "Si", "Si", "Si", "Si", "Si", "Si", "Si", "Si", "Si", "Si", "Si", "Si", "Si", "Si", "Si", "Si", "Si", "Si", "Si", "Si", "Si", "Si", "Si", "Si", "Si", "Si", "Si", "Er", "Er", "Er", "Er", "Mg", "Mg", "Mg", "Mg", "Er", "Er", "Er", "Er", "Mg", "Mg", "Mg", "Mg", "Er", "Er", "Er", "Er"], "cartesian_positions_angstrom": [[3.852, 5.774, -13.142], [7.698, 5.774, -13.142], [3.852, 1.927, -13.142], [7.698, 1.927, -13.142], [1.928, 3.85, -11.266], [5.774, 3.85, -11.266], [1.928, 7.696, -11.266], [5.774, 7.696, -11.266], [3.85, 1.927, -10.276], [3.85, 5.773, -10.276], [7.697, 1.927, -10.276], [7.697, 5.773, -10.276], [5.774, 5.772, -8.847], [1.927, 5.772, -8.847], [1.927, 1.926, -8.847], [5.774, 1.926, -8.847], [1.925, 7.695, -7.483], [5.772, 7.695, -7.483], [5.772, 3.848, -7.483], [1.925, 3.848, -7.483], [3.848, 3.847, -6.126], [3.848, 0.0, -6.126], [0.002, 3.847, -6.126], [0.002, 0.001, -6.126], [3.846, 5.77, -4.76], [3.846, 1.923, -4.76], [0.0, 5.77, -4.76], [0.0, 1.923, -4.76], [5.77, 1.923, -3.4], [5.77, 5.77, -3.4], [1.923, 1.923, -3.4], [1.923, 5.77, -3.4], [5.77, 3.846, -2.04], [5.77, 7.693, -2.04], [1.923, 3.846, -2.04], [1.923, 7.693, -2.04], [0.0, 0.0, -0.68], [0.0, 3.846, -0.68], [3.846, 0.0, -0.68], [3.846, 3.846, -0.68], [0.0, 1.923, 0.68], [0.0, 5.77, 0.68], [3.846, 1.923, 0.68], [3.846, 5.77, 0.68], [1.923, 5.77, 2.04], [1.923, 1.923, 2.04], [5.77, 5.77, 2.04], [5.77, 1.923, 2.04], [1.923, 7.693, 3.4], [1.923, 3.846, 3.4], [5.77, 7.693, 3.4], [5.77, 3.846, 3.4], [3.846, 3.846, 4.76], [3.846, 0.0, 4.76], [0.0, 3.846, 4.76], [0.0, 0.0, 4.76], [3.847, 5.769, 6.128], [3.847, 1.923, 6.128], [7.693, 5.769, 6.128], [7.693, 1.923, 6.128], [5.77, 1.922, 7.488], [1.923, 1.922, 7.488], [5.77, 5.768, 7.488], [1.923, 5.768, 7.488], [5.769, 7.692, 8.856], [5.769, 3.845, 8.856], [1.922, 7.692, 8.856], [1.922, 3.845, 8.856], [3.845, 7.691, 10.29], [7.692, 3.845, 10.291], [3.845, 3.845, 10.29], [7.692, 7.691, 10.291], [1.922, 5.767, 11.282], [5.768, 5.767, 11.282], [1.922, 1.921, 11.283], [5.768, 1.921, 11.283], [-0.001, 3.843, 13.168], [3.845, 3.843, 13.168], [3.845, 7.689, 13.168], [7.692, 7.689, 13.168], [5.768, 5.766, 15.013], [5.768, 1.919, 15.013], [1.921, 5.766, 15.013], [1.921, 1.92, 15.013], [7.692, 7.688, 16.891], [7.692, 3.842, 16.891], [3.845, 7.688, 16.891], [3.845, 3.842, 16.891], [5.768, 5.765, 18.76], [5.768, 1.918, 18.76], [1.922, 5.765, 18.76], [1.922, 1.918, 18.76]]}}, {"contact_face": "(111)", "contact_strains_percent": [2.2, -1.6], "area_angstrom2": 74.0, "formula": "Er22Mg15Si89", "electron_barrier_eV": 0.07, "hole_barrier_eV": 1.05, "interface_energy_J_per_m2": -0.72, "rough_electron_barriers_at_the_semiconductors_upper_and_lower_faces_from_the_field_in_its_middle_eV": [-0.05, 0.19], "k_mesh": [6, 2, 1], "largest_force_eV_per_angstrom": 0.097, "relaxation_settled": true, "thickest_mixed_layer_angstrom": 2.8, "contact_atoms": 37, "contact_atoms_over_3.6_angstrom_from_the_semiconductors": 11, "structure_from_the_learned_potential": {"lattice_angstrom": [[3.846, 3.846, 0.0], [-11.539, 7.693, 0.0], [2.231, -3.727, 37.003]], "species": ["Er", "Er", "Er", "Mg", "Mg", "Si", "Mg", "Er", "Si", "Si", "Er", "Si", "Er", "Er", "Si", "Er", "Si", "Si", "Si", "Si", "Si", "Si", "Si", "Si", "Si", "Si", "Si", "Si", "Si", "Si", "Si", "Si", "Si", "Si", "Si", "Si", "Si", "Si", "Si", "Si", "Si", "Si", "Si", "Si", "Si", "Si", "Si", "Si", "Si", "Si", "Si", "Si", "Si", "Si", "Si", "Si", "Si", "Si", "Si", "Si", "Si", "Si", "Si", "Si", "Si", "Si", "Si", "Si", "Si", "Si", "Si", "Si", "Si", "Si", "Si", "Si", "Si", "Si", "Si", "Si", "Si", "Si", "Si", "Si", "Si", "Si", "Si", "Si", "Si", "Si", "Si", "Si", "Si", "Si", "Si", "Si", "Er", "Er", "Er", "Er", "Er", "Si", "Si", "Si", "Mg", "Si", "Mg", "Mg", "Er", "Er", "Er", "Mg", "Mg", "Mg", "Er", "Er", "Er", "Mg", "Mg", "Mg", "Er", "Er", "Er", "Mg", "Mg", "Mg"], "cartesian_positions_angstrom": [[-5.984, 9.841, -15.651], [-4.504, 4.7, -15.801], [0.835, 3.06, -15.099], [-3.63, 7.728, -14.448], [-2.31, 2.409, -14.272], [3.619, 3.621, -14.004], [-8.603, 8.57, -13.956], [-6.062, 6.396, -12.863], [-2.962, 5.029, -13.45], [-0.046, 1.756, -12.606], [-6.085, 9.996, -12.057], [-3.83, 7.939, -11.708], [-1.107, 7.022, -12.391], [1.909, 3.611, -11.54], [-7.884, 7.932, -11.364], [-1.754, 3.703, -11.158], [-3.901, 5.786, -10.556], [-7.647, 5.882, -10.153], [0.116, 5.653, -10.258], [0.077, 1.561, -10.231], [-7.771, 9.744, -9.914], [-5.661, 5.818, -8.905], [-1.931, 5.808, -9.006], [-1.876, 1.838, -8.836], [-5.731, 9.65, -8.773], [1.836, 1.895, -8.71], [-1.931, 3.87, -7.576], [-5.763, 3.861, -7.567], [-5.736, 7.684, -7.481], [1.884, 3.835, -7.404], [-9.603, 7.678, -7.384], [3.833, 3.837, -6.088], [-3.814, 7.694, -6.138], [-7.652, 7.697, -6.102], [-0.054, 3.865, -6.12], [-3.848, 3.836, -6.171], [0.0, 1.923, -4.76], [-7.693, 5.77, -4.76], [-7.693, 9.616, -4.76], [0.0, 5.77, -4.76], [-3.846, 5.77, -4.76], [-5.77, 9.616, -3.4], [-1.923, 5.77, -3.4], [-5.77, 5.77, -3.4], [1.923, 1.923, -3.4], [-1.923, 1.923, -3.4], [-9.616, 7.693, -2.04], [-1.923, 7.693, -2.04], [-5.77, 7.693, -2.04], [1.923, 3.846, -2.04], [-1.923, 3.846, -2.04], [-3.846, 7.693, -0.68], [0.0, 3.846, -0.68], [-3.846, 3.846, -0.68], [-7.693, 7.693, -0.68], [3.846, 3.846, -0.68], [-7.693, 5.77, 0.68], [0.0, 5.77, 0.68], [-3.846, 5.77, 0.68], [-7.693, 9.616, 0.68], [0.0, 1.923, 0.68], [-1.923, 5.77, 2.04], [1.923, 1.923, 2.04], [-1.923, 1.923, 2.04], [-5.77, 5.77, 2.04], [-5.77, 9.616, 2.04], [-1.923, 7.693, 3.4], [1.923, 3.846, 3.4], [-1.923, 3.846, 3.4], [-5.77, 7.693, 3.4], [-9.616, 7.693, 3.4], [0.0, 3.846, 4.76], [-7.693, 7.693, 4.76], [3.846, 3.846, 4.76], [-3.846, 3.846, 4.76], [-3.846, 7.693, 4.76], [-0.002, 5.762, 6.131], [-7.696, 9.612, 6.112], [-0.007, 1.928, 6.122], [-3.843, 5.77, 6.119], [-7.693, 5.773, 6.119], [-5.775, 9.635, 7.46], [-5.764, 5.761, 7.465], [1.921, 1.932, 7.459], [-1.924, 1.912, 7.489], [-1.93, 5.74, 7.486], [-5.759, 7.711, 8.806], [-9.685, 7.71, 8.826], [1.902, 3.828, 8.842], [-5.696, 3.834, 8.817], [-1.94, 3.821, 8.862], [-7.725, 7.788, 10.109], [-3.803, 7.759, 10.147], [-0.02, -0.008, 10.272], [0.026, 3.807, 10.251], [-3.903, 3.805, 10.337], [-1.954, 5.629, 11.318], [-9.656, 9.635, 11.551], [-5.763, 9.667, 11.408], [-5.757, 5.876, 11.273], [-1.895, 1.95, 11.369], [-7.692, 7.696, 12.403], [-3.65, 7.67, 12.496], [3.747, 3.83, 12.751], [-4.459, 3.802, 13.351], [-1.766, 3.817, 13.665], [0.12, 1.985, 14.434], [-5.746, 7.908, 14.154], [-9.095, 7.458, 14.865], [0.792, 5.088, 14.639], [-3.126, 6.14, 14.917], [-1.538, 3.762, 16.345], [-8.361, 10.62, 15.836], [-6.521, 5.433, 15.945], [0.65, 1.72, 17.623], [-5.922, 8.443, 17.201], [-4.575, 3.152, 17.419], [1.433, 4.811, 17.886], [-8.697, 7.344, 18.547], [-3.76, 6.159, 18.109], [-7.965, 10.404, 19.392], [-6.608, 5.16, 19.331], [-1.534, 3.982, 19.388], [0.834, 1.666, 21.129], [-5.855, 8.272, 20.364], [-4.524, 3.083, 20.805]]}, "structure_relaxed_in_r2scan": {"lattice_angstrom": [[3.846, 3.846, 0.0], [-11.539, 7.693, 0.0], [2.216, -3.771, 36.783]], "species": ["Er", "Er", "Er", "Mg", "Mg", "Si", "Mg", "Er", "Si", "Si", "Er", "Si", "Er", "Er", "Si", "Er", "Si", "Si", "Si", "Si", "Si", "Si", "Si", "Si", "Si", "Si", "Si", "Si", "Si", "Si", "Si", "Si", "Si", "Si", "Si", "Si", "Si", "Si", "Si", "Si", "Si", "Si", "Si", "Si", "Si", "Si", "Si", "Si", "Si", "Si", "Si", "Si", "Si", "Si", "Si", "Si", "Si", "Si", "Si", "Si", "Si", "Si", "Si", "Si", "Si", "Si", "Si", "Si", "Si", "Si", "Si", "Si", "Si", "Si", "Si", "Si", "Si", "Si", "Si", "Si", "Si", "Si", "Si", "Si", "Si", "Si", "Si", "Si", "Si", "Si", "Si", "Si", "Si", "Si", "Si", "Si", "Er", "Er", "Er", "Er", "Er", "Si", "Si", "Si", "Mg", "Si", "Mg", "Mg", "Er", "Er", "Er", "Mg", "Mg", "Mg", "Er", "Er", "Er", "Mg", "Mg", "Mg", "Er", "Er", "Er", "Mg", "Mg", "Mg"], "cartesian_positions_angstrom": [[-5.986, 9.863, -15.56], [-4.46, 4.744, -15.721], [0.87, 3.069, -15.032], [-3.604, 7.744, -14.389], [-2.313, 2.433, -14.252], [3.607, 3.581, -13.927], [-8.538, 8.509, -13.949], [-6.052, 6.397, -12.821], [-2.96, 5.053, -13.373], [-0.111, 1.768, -12.587], [-6.05, 9.966, -12.063], [-3.824, 7.919, -11.697], [-1.11, 7.062, -12.342], [1.905, 3.593, -11.49], [-7.875, 7.921, -11.344], [-1.78, 3.698, -11.141], [-3.909, 5.749, -10.58], [-7.649, 5.87, -10.154], [0.094, 5.661, -10.244], [0.048, 1.591, -10.231], [-7.753, 9.769, -9.938], [-5.656, 5.81, -8.911], [-1.962, 5.791, -9.003], [-1.877, 1.833, -8.833], [-5.735, 9.638, -8.777], [1.848, 1.895, -8.734], [-1.941, 3.866, -7.566], [-5.772, 3.849, -7.574], [-5.742, 7.679, -7.481], [1.885, 3.828, -7.412], [-9.604, 7.674, -7.401], [3.834, 3.838, -6.095], [-3.818, 7.694, -6.14], [-7.659, 7.697, -6.103], [-0.057, 3.862, -6.121], [-3.858, 3.834, -6.171], [0.0, 1.923, -4.76], [-7.693, 5.77, -4.76], [-7.693, 9.616, -4.76], [0.0, 5.77, -4.76], [-3.846, 5.77, -4.76], [-5.77, 9.616, -3.4], [-1.923, 5.77, -3.4], [-5.77, 5.77, -3.4], [1.923, 1.923, -3.4], [-1.923, 1.923, -3.4], [-9.616, 7.693, -2.04], [-1.923, 7.693, -2.04], [-5.77, 7.693, -2.04], [1.923, 3.846, -2.04], [-1.923, 3.846, -2.04], [-3.846, 7.693, -0.68], [0.0, 3.846, -0.68], [-3.846, 3.846, -0.68], [-7.693, 7.693, -0.68], [3.846, 3.846, -0.68], [-7.693, 5.77, 0.68], [0.0, 5.77, 0.68], [-3.846, 5.77, 0.68], [-7.693, 9.616, 0.68], [0.0, 1.923, 0.68], [-1.923, 5.77, 2.04], [1.923, 1.923, 2.04], [-1.923, 1.923, 2.04], [-5.77, 5.77, 2.04], [-5.77, 9.616, 2.04], [-1.923, 7.693, 3.4], [1.923, 3.846, 3.4], [-1.923, 3.846, 3.4], [-5.77, 7.693, 3.4], [-9.616, 7.693, 3.4], [0.0, 3.846, 4.76], [-7.693, 7.693, 4.76], [3.846, 3.846, 4.76], [-3.846, 3.846, 4.76], [-3.846, 7.693, 4.76], [0.006, 5.764, 6.146], [-7.7, 9.61, 6.116], [-0.008, 1.93, 6.132], [-3.834, 5.772, 6.127], [-7.689, 5.773, 6.122], [-5.775, 9.634, 7.467], [-5.76, 5.768, 7.474], [1.922, 1.929, 7.477], [-1.918, 1.918, 7.52], [-1.924, 5.748, 7.51], [-5.761, 7.718, 8.836], [-9.691, 7.703, 8.85], [1.913, 3.825, 8.875], [-5.697, 3.854, 8.844], [-1.912, 3.833, 8.9], [-7.731, 7.762, 10.131], [-3.794, 7.793, 10.192], [-0.019, -0.024, 10.311], [0.052, 3.83, 10.312], [-3.903, 3.831, 10.369], [-1.961, 5.663, 11.3], [-9.647, 9.618, 11.506], [-5.789, 9.657, 11.432], [-5.739, 5.904, 11.28], [-1.854, 1.978, 11.352], [-7.705, 7.684, 12.438], [-3.602, 7.736, 12.531], [3.693, 3.81, 12.801], [-4.491, 3.799, 13.386], [-1.781, 3.822, 13.582], [0.134, 2.013, 14.392], [-5.745, 7.906, 14.162], [-9.14, 7.452, 14.858], [0.82, 5.088, 14.553], [-3.122, 6.13, 14.893], [-1.541, 3.762, 16.256], [-8.364, 10.602, 15.815], [-6.523, 5.419, 15.908], [0.628, 1.689, 17.584], [-5.9, 8.41, 17.162], [-4.58, 3.137, 17.325], [1.406, 4.79, 17.806], [-8.712, 7.331, 18.443], [-3.766, 6.138, 18.049], [-7.972, 10.399, 19.252], [-6.601, 5.138, 19.229], [-1.559, 4.001, 19.278], [0.856, 1.658, 21.01], [-5.866, 8.266, 20.263], [-4.533, 3.072, 20.674]]}}, {"contact_face": "(110)", "contact_strains_percent": [2.2, -3.6], "area_angstrom2": 59.2, "formula": "Er19Mg14Si71", "electron_barrier_eV": 0.1, "hole_barrier_eV": 1.02, "interface_energy_J_per_m2": -0.73, "rough_electron_barriers_at_the_semiconductors_upper_and_lower_faces_from_the_field_in_its_middle_eV": [0.01, 0.2], "k_mesh": [6, 4, 1], "largest_force_eV_per_angstrom": 0.108, "relaxation_settled": true, "thickest_mixed_layer_angstrom": 3.3, "contact_atoms": 33, "contact_atoms_over_3.6_angstrom_from_the_semiconductors": 12, "structure_from_the_learned_potential": {"lattice_angstrom": [[3.846, 3.846, 0.0], [-7.693, 7.693, 0.0], [5.655, -2.013, 38.598]], "species": ["Mg", "Er", "Mg", "Er", "Mg", "Er", "Si", "Si", "Si", "Er", "Mg", "Si", "Er", "Er", "Er", "Si", "Si", "Si", "Si", "Si", "Si", "Si", "Si", "Si", "Si", "Si", "Si", "Si", "Si", "Si", "Si", "Si", "Si", "Si", "Si", "Si", "Si", "Si", "Si", "Si", "Si", "Si", "Si", "Si", "Si", "Si", "Si", "Si", "Si", "Si", "Si", "Si", "Si", "Si", "Si", "Si", "Si", "Si", "Si", "Si", "Si", "Si", "Si", "Si", "Si", "Si", "Si", "Si", "Si", "Si", "Si", "Si", "Si", "Si", "Si", "Si", "Si", "Si", "Si", "Er", "Er", "Er", "Mg", "Si", "Si", "Si", "Er", "Mg", "Mg", "Er", "Er", "Mg", "Mg", "Mg", "Mg", "Er", "Er", "Er", "Mg", "Mg", "Mg", "Er", "Er", "Er"], "cartesian_positions_angstrom": [[-4.998, 4.807, -14.87], [-4.24, 7.936, -14.676], [-2.277, 2.064, -14.412], [-1.731, 5.349, -14.292], [-3.668, 11.082, -14.416], [0.876, 2.723, -13.773], [-3.801, 3.8, -12.807], [0.268, 5.288, -12.144], [-4.391, 9.149, -12.122], [-5.491, 6.282, -11.848], [-2.133, 6.889, -11.49], [1.182, 1.356, -11.121], [-1.732, 3.648, -10.883], [2.435, 3.954, -10.796], [-3.949, 8.609, -9.288], [-2.652, 5.81, -9.003], [-5.094, 5.771, -8.954], [1.056, 1.899, -8.762], [-1.309, 1.951, -8.62], [1.917, 3.813, -7.523], [-5.851, 7.576, -7.467], [-1.928, 3.957, -7.536], [-1.877, 7.648, -7.516], [-0.043, -0.054, -6.098], [-0.01, 3.901, -6.141], [0.018, 7.658, -6.131], [-3.856, 7.736, -6.135], [0.0, 1.923, -4.76], [0.0, 5.77, -4.76], [-3.846, 5.77, -4.76], [-3.846, 9.616, -4.76], [-5.77, 5.77, -3.4], [1.923, 1.923, -3.4], [-1.923, 1.923, -3.4], [-1.923, 5.77, -3.4], [-5.77, 7.693, -2.04], [1.923, 3.846, -2.04], [-1.923, 3.846, -2.04], [-1.923, 7.693, -2.04], [0.0, 7.693, -0.68], [-3.846, 7.693, -0.68], [0.0, 0.0, -0.68], [0.0, 3.846, -0.68], [-3.846, 5.77, 0.68], [-3.846, 9.616, 0.68], [0.0, 1.923, 0.68], [0.0, 5.77, 0.68], [-1.923, 1.923, 2.04], [-1.923, 5.77, 2.04], [-1.923, 9.616, 2.04], [-5.77, 9.616, 2.04], [-1.923, 3.846, 3.4], [-1.923, 7.693, 3.4], [-5.77, 7.693, 3.4], [1.923, 3.846, 3.4], [0.0, 0.0, 4.76], [0.0, 3.846, 4.76], [-3.846, 3.846, 4.76], [-3.846, 7.693, 4.76], [-0.003, 1.924, 6.12], [0.0, 5.772, 6.12], [-3.839, 5.771, 6.128], [-3.859, 9.61, 6.116], [-1.933, 9.608, 7.462], [1.919, 5.753, 7.48], [1.914, 1.919, 7.485], [-1.909, 5.778, 7.497], [-5.816, 7.668, 8.813], [-1.89, 3.837, 8.822], [1.94, 3.84, 8.85], [-1.924, 7.714, 8.857], [-3.911, 7.65, 10.149], [-3.784, 3.935, 10.18], [0.013, 3.781, 10.213], [-3.847, 11.492, 10.254], [0.119, 5.744, 11.507], [-4.185, 9.542, 11.542], [0.14, 1.862, 11.617], [-3.842, 5.871, 11.694], [-1.88, 7.818, 12.308], [-1.93, 3.826, 12.7], [1.931, 3.85, 13.027], [-5.922, 7.402, 13.083], [-0.331, 5.919, 13.829], [-3.884, 9.148, 13.848], [0.023, 1.924, 13.966], [-3.094, 6.557, 15.189], [-2.362, 9.714, 16.01], [0.122, 7.322, 16.041], [-0.453, 4.019, 15.958], [-5.657, 9.156, 16.015], [2.703, 4.675, 16.184], [-1.78, 5.545, 18.402], [-4.095, 7.865, 18.419], [0.858, 2.825, 18.633], [-1.032, 8.646, 18.805], [-3.558, 11.104, 18.813], [1.466, 6.081, 18.86], [0.123, 7.507, 21.64], [-2.234, 9.851, 21.732], [2.877, 4.689, 21.485], [-2.951, 6.728, 21.38], [-5.456, 9.176, 21.219], [-0.493, 4.192, 21.218]]}, "structure_relaxed_in_r2scan": {"lattice_angstrom": [[3.846, 3.846, 0.0], [-7.693, 7.693, 0.0], [5.633, -2.024, 38.442]], "species": ["Mg", "Er", "Mg", "Er", "Mg", "Er", "Si", "Si", "Si", "Er", "Mg", "Si", "Er", "Er", "Er", "Si", "Si", "Si", "Si", "Si", "Si", "Si", "Si", "Si", "Si", "Si", "Si", "Si", "Si", "Si", "Si", "Si", "Si", "Si", "Si", "Si", "Si", "Si", "Si", "Si", "Si", "Si", "Si", "Si", "Si", "Si", "Si", "Si", "Si", "Si", "Si", "Si", "Si", "Si", "Si", "Si", "Si", "Si", "Si", "Si", "Si", "Si", "Si", "Si", "Si", "Si", "Si", "Si", "Si", "Si", "Si", "Si", "Si", "Si", "Si", "Si", "Si", "Si", "Si", "Er", "Er", "Er", "Mg", "Si", "Si", "Si", "Er", "Mg", "Mg", "Er", "Er", "Mg", "Mg", "Mg", "Mg", "Er", "Er", "Er", "Mg", "Mg", "Mg", "Er", "Er", "Er"], "cartesian_positions_angstrom": [[-4.98, 4.784, -14.787], [-4.213, 7.895, -14.621], [-2.265, 2.087, -14.385], [-1.696, 5.342, -14.272], [-3.638, 11.072, -14.371], [0.899, 2.725, -13.749], [-3.738, 3.83, -12.738], [0.262, 5.277, -12.103], [-4.424, 9.184, -12.156], [-5.509, 6.26, -11.812], [-2.126, 6.815, -11.525], [1.151, 1.314, -11.127], [-1.668, 3.58, -10.889], [2.403, 3.914, -10.755], [-3.966, 8.477, -9.413], [-2.709, 5.761, -9.022], [-5.172, 5.79, -8.946], [1.094, 1.922, -8.765], [-1.295, 1.938, -8.616], [1.909, 3.831, -7.496], [-5.836, 7.625, -7.456], [-1.921, 3.95, -7.534], [-1.926, 7.646, -7.542], [-0.046, -0.043, -6.099], [-0.017, 3.891, -6.125], [0.002, 7.656, -6.153], [-3.858, 7.738, -6.129], [0.0, 1.923, -4.76], [0.0, 5.77, -4.76], [-3.846, 5.77, -4.76], [-3.846, 9.616, -4.76], [-5.77, 5.77, -3.4], [1.923, 1.923, -3.4], [-1.923, 1.923, -3.4], [-1.923, 5.77, -3.4], [-5.77, 7.693, -2.04], [1.923, 3.846, -2.04], [-1.923, 3.846, -2.04], [-1.923, 7.693, -2.04], [0.0, 7.693, -0.68], [-3.846, 7.693, -0.68], [0.0, 0.0, -0.68], [0.0, 3.846, -0.68], [-3.846, 5.77, 0.68], [-3.846, 9.616, 0.68], [0.0, 1.923, 0.68], [0.0, 5.77, 0.68], [-1.923, 1.923, 2.04], [-1.923, 5.77, 2.04], [-1.923, 9.616, 2.04], [-5.77, 9.616, 2.04], [-1.923, 3.846, 3.4], [-1.923, 7.693, 3.4], [-5.77, 7.693, 3.4], [1.923, 3.846, 3.4], [0.0, 0.0, 4.76], [0.0, 3.846, 4.76], [-3.846, 3.846, 4.76], [-3.846, 7.693, 4.76], [-0.002, 1.925, 6.126], [-0.001, 5.773, 6.123], [-3.838, 5.77, 6.132], [-3.86, 9.609, 6.119], [-1.934, 9.602, 7.47], [1.919, 5.76, 7.489], [1.916, 1.92, 7.497], [-1.908, 5.789, 7.507], [-5.817, 7.661, 8.828], [-1.886, 3.847, 8.835], [1.947, 3.847, 8.865], [-1.92, 7.718, 8.881], [-3.919, 7.655, 10.182], [-3.776, 3.947, 10.198], [0.023, 3.803, 10.239], [-3.846, 11.496, 10.289], [0.152, 5.765, 11.528], [-4.296, 9.534, 11.556], [0.243, 1.882, 11.627], [-3.858, 5.885, 11.751], [-1.863, 7.799, 12.256], [-1.91, 3.835, 12.675], [1.948, 3.902, 13.035], [-5.952, 7.31, 13.194], [-0.348, 5.955, 13.826], [-3.888, 9.045, 13.822], [0.056, 1.949, 13.961], [-3.114, 6.538, 15.116], [-2.367, 9.717, 16.018], [0.124, 7.331, 16.058], [-0.458, 4.02, 15.873], [-5.644, 9.174, 15.997], [2.7, 4.668, 16.155], [-1.77, 5.519, 18.378], [-4.107, 7.859, 18.404], [0.847, 2.866, 18.598], [-1.04, 8.63, 18.793], [-3.55, 11.126, 18.778], [1.473, 6.102, 18.856], [0.128, 7.495, 21.577], [-2.237, 9.857, 21.625], [2.878, 4.706, 21.383], [-2.948, 6.718, 21.296], [-5.46, 9.205, 21.112], [-0.483, 4.204, 21.15]]}}, {"contact_face": "(100)", "contact_strains_percent": [2.2, 2.2], "area_angstrom2": 74.0, "formula": "Er24Mg15Si87", "electron_barrier_eV": 0.06, "hole_barrier_eV": 1.06, "interface_energy_J_per_m2": -0.69, "k_mesh": [4, 4, 1], "largest_force_eV_per_angstrom": 0.112, "relaxation_settled": true, "thickest_mixed_layer_angstrom": 3.1, "contact_atoms": 39, "contact_atoms_over_3.6_angstrom_from_the_semiconductors": 16, "structure_from_the_learned_potential": {"lattice_angstrom": [[3.846, 7.693, 0.0], [-7.693, 3.846, 0.0], [3.821, -1.956, 37.589]], "species": ["Mg", "Mg", "Mg", "Mg", "Mg", "Er", "Er", "Er", "Er", "Si", "Si", "Si", "Er", "Er", "Er", "Si", "Si", "Si", "Si", "Si", "Si", "Si", "Si", "Si", "Si", "Si", "Si", "Si", "Si", "Si", "Si", "Si", "Si", "Si", "Si", "Si", "Si", "Si", "Si", "Si", "Si", "Si", "Si", "Si", "Si", "Si", "Si", "Si", "Si", "Si", "Si", "Si", "Si", "Si", "Si", "Si", "Si", "Si", "Si", "Si", "Si", "Si", "Si", "Si", "Si", "Si", "Si", "Si", "Si", "Si", "Si", "Si", "Si", "Si", "Si", "Si", "Si", "Si", "Si", "Si", "Si", "Si", "Si", "Si", "Si", "Si", "Si", "Si", "Si", "Si", "Si", "Si", "Si", "Si", "Si", "Er", "Er", "Er", "Si", "Si", "Si", "Er", "Er", "Er", "Er", "Si", "Mg", "Mg", "Mg", "Mg", "Mg", "Er", "Er", "Er", "Er", "Er", "Mg", "Mg", "Mg", "Mg", "Mg", "Er", "Er", "Er", "Er", "Er"], "cartesian_positions_angstrom": [[0.577, 1.649, -15.057], [-0.48, 9.851, -15.05], [-3.818, 7.688, -15.067], [1.642, 7.08, -14.818], [-1.552, 4.373, -14.792], [-3.2, 10.215, -13.264], [-4.404, 5.155, -13.257], [-1.09, 7.173, -12.817], [1.16, 4.352, -12.694], [0.399, 1.536, -12.416], [-4.11, 2.281, -12.388], [-3.794, 7.686, -11.919], [2.059, 7.798, -11.264], [-2.029, 3.807, -11.133], [-5.741, 3.84, -10.533], [-3.895, 9.453, -10.364], [-0.003, 5.853, -10.364], [-3.803, 5.963, -10.325], [0.147, 2.268, -10.186], [-0.113, 9.257, -10.152], [1.883, 5.734, -8.94], [-1.877, 5.835, -8.911], [-1.903, 1.908, -8.872], [-2.042, 9.449, -8.772], [-5.662, 5.929, -8.76], [-1.946, 3.878, -7.548], [1.96, 7.655, -7.537], [-5.764, 3.842, -7.493], [1.913, 3.936, -7.413], [-1.919, 7.621, -7.392], [0.048, 7.69, -6.122], [-3.841, 3.843, -6.142], [-3.853, 7.695, -6.08], [-7.688, 3.848, -6.137], [-0.04, 3.853, -6.127], [0.0, 9.616, -4.76], [-3.846, 5.77, -4.76], [-3.846, 9.616, -4.76], [0.0, 1.923, -4.76], [0.0, 5.77, -4.76], [1.923, 5.77, -3.4], [-1.923, 1.923, -3.4], [-1.923, 5.77, -3.4], [-1.923, 9.616, -3.4], [-5.77, 5.77, -3.4], [1.923, 7.693, -2.04], [-1.923, 3.846, -2.04], [-1.923, 7.693, -2.04], [-5.77, 3.846, -2.04], [-5.77, 7.693, -2.04], [-3.846, 7.693, -0.68], [-7.693, 3.846, -0.68], [0.0, 3.846, -0.68], [0.0, 7.693, -0.68], [-3.846, 3.846, -0.68], [-3.846, 9.616, 0.68], [0.0, 1.923, 0.68], [0.0, 5.77, 0.68], [0.0, 9.616, 0.68], [-3.846, 5.77, 0.68], [-1.923, 5.77, 2.04], [-1.923, 9.616, 2.04], [-5.77, 5.77, 2.04], [1.923, 5.77, 2.04], [-1.923, 1.923, 2.04], [-1.923, 7.693, 3.4], [-5.77, 3.846, 3.4], [-5.77, 7.693, 3.4], [1.923, 7.693, 3.4], [-1.923, 3.846, 3.4], [0.0, 3.846, 4.76], [0.0, 7.693, 4.76], [-3.846, 3.846, 4.76], [-3.846, 7.693, 4.76], [-3.846, 11.539, 4.76], [-0.007, 5.772, 6.078], [0.0, 9.617, 6.143], [-3.888, 5.774, 6.118], [-3.804, 9.611, 6.129], [-0.003, 1.919, 6.137], [1.922, 5.694, 7.396], [-1.936, 5.844, 7.404], [-1.922, 1.91, 7.497], [-5.798, 5.802, 7.524], [-1.892, 9.567, 7.548], [-1.818, 3.994, 8.76], [1.798, 7.523, 8.781], [-5.778, 3.848, 8.848], [1.95, 3.891, 8.898], [-1.976, 7.627, 8.945], [-3.73, 4.172, 10.137], [-3.964, 11.19, 10.145], [0.045, 4.013, 10.324], [-3.886, 7.772, 10.347], [-0.048, 7.497, 10.373], [-1.918, 1.924, 10.551], [-1.79, 9.695, 11.172], [-5.854, 5.696, 11.201], [0.162, 5.727, 11.914], [-0.327, 0.369, 12.408], [-3.503, 3.501, 12.414], [-2.605, 6.254, 12.539], [-4.851, 9.1, 12.87], [0.612, 8.307, 13.229], [-0.542, 3.221, 13.243], [-5.838, 3.673, 13.695], [-5.34, 6.31, 14.718], [-2.209, 8.802, 14.805], [-0.004, 5.778, 15.005], [-3.114, 3.533, 15.09], [3.129, 7.958, 15.115], [-0.358, 3.02, 16.943], [-2.644, 6.194, 16.851], [-5.035, 9.054, 16.81], [0.407, 8.443, 16.965], [-5.761, 3.774, 16.832], [3.088, 7.893, 18.714], [-3.043, 3.543, 18.734], [-5.305, 6.478, 18.759], [0.016, 5.721, 18.809], [-2.362, 8.788, 18.754], [-0.392, 2.968, 20.648], [-2.669, 6.192, 20.746], [-5.007, 9.087, 20.738], [0.438, 8.466, 20.648], [-5.754, 3.784, 20.456]]}, "structure_relaxed_in_r2scan": {"lattice_angstrom": [[3.846, 7.693, 0.0], [-7.693, 3.846, 0.0], [3.761, -1.956, 36.982]], "species": ["Mg", "Mg", "Mg", "Mg", "Mg", "Er", "Er", "Er", "Er", "Si", "Si", "Si", "Er", "Er", "Er", "Si", "Si", "Si", "Si", "Si", "Si", "Si", "Si", "Si", "Si", "Si", "Si", "Si", "Si", "Si", "Si", "Si", "Si", "Si", "Si", "Si", "Si", "Si", "Si", "Si", "Si", "Si", "Si", "Si", "Si", "Si", "Si", "Si", "Si", "Si", "Si", "Si", "Si", "Si", "Si", "Si", "Si", "Si", "Si", "Si", "Si", "Si", "Si", "Si", "Si", "Si", "Si", "Si", "Si", "Si", "Si", "Si", "Si", "Si", "Si", "Si", "Si", "Si", "Si", "Si", "Si", "Si", "Si", "Si", "Si", "Si", "Si", "Si", "Si", "Si", "Si", "Si", "Si", "Si", "Si", "Er", "Er", "Er", "Si", "Si", "Si", "Er", "Er", "Er", "Er", "Si", "Mg", "Mg", "Mg", "Mg", "Mg", "Er", "Er", "Er", "Er", "Er", "Mg", "Mg", "Mg", "Mg", "Mg", "Er", "Er", "Er", "Er", "Er"], "cartesian_positions_angstrom": [[0.631, 1.687, -14.992], [-0.647, 9.823, -14.993], [-3.833, 7.681, -14.96], [1.59, 7.02, -14.708], [-1.581, 4.46, -14.708], [-3.282, 10.216, -13.146], [-4.404, 5.148, -13.151], [-1.088, 7.219, -12.723], [1.086, 4.29, -12.678], [0.366, 1.489, -12.365], [-4.172, 2.328, -12.357], [-3.837, 7.687, -11.877], [2.03, 7.782, -11.152], [-2.042, 3.774, -11.11], [-5.765, 3.841, -10.483], [-3.88, 9.466, -10.343], [-0.006, 5.792, -10.395], [-3.823, 5.921, -10.336], [0.143, 2.259, -10.172], [-0.136, 9.283, -10.148], [1.886, 5.729, -8.935], [-1.894, 5.82, -8.93], [-1.918, 1.918, -8.859], [-2.045, 9.457, -8.73], [-5.66, 5.923, -8.73], [-1.944, 3.877, -7.542], [1.946, 7.661, -7.531], [-5.759, 3.844, -7.478], [1.911, 3.94, -7.401], [-1.923, 7.6, -7.394], [0.037, 7.688, -6.121], [-3.834, 3.844, -6.133], [-3.853, 7.694, -6.08], [-7.688, 3.848, -6.137], [-0.046, 3.852, -6.121], [0.0, 9.616, -4.76], [-3.846, 5.77, -4.76], [-3.846, 9.616, -4.76], [0.0, 1.923, -4.76], [0.0, 5.77, -4.76], [1.923, 5.77, -3.4], [-1.923, 1.923, -3.4], [-1.923, 5.77, -3.4], [-1.923, 9.616, -3.4], [-5.77, 5.77, -3.4], [1.923, 7.693, -2.04], [-1.923, 3.846, -2.04], [-1.923, 7.693, -2.04], [-5.77, 3.846, -2.04], [-5.77, 7.693, -2.04], [-3.846, 7.693, -0.68], [-7.693, 3.846, -0.68], [0.0, 3.846, -0.68], [0.0, 7.693, -0.68], [-3.846, 3.846, -0.68], [-3.846, 9.616, 0.68], [0.0, 1.923, 0.68], [0.0, 5.77, 0.68], [0.0, 9.616, 0.68], [-3.846, 5.77, 0.68], [-1.923, 5.77, 2.04], [-1.923, 9.616, 2.04], [-5.77, 5.77, 2.04], [1.923, 5.77, 2.04], [-1.923, 1.923, 2.04], [-1.923, 7.693, 3.4], [-5.77, 3.846, 3.4], [-5.77, 7.693, 3.4], [1.923, 7.693, 3.4], [-1.923, 3.846, 3.4], [0.0, 3.846, 4.76], [0.0, 7.693, 4.76], [-3.846, 3.846, 4.76], [-3.846, 7.693, 4.76], [-3.846, 11.539, 4.76], [0.004, 5.77, 6.083], [-0.014, 9.616, 6.147], [-3.882, 5.774, 6.114], [-3.805, 9.612, 6.136], [-0.003, 1.921, 6.13], [1.927, 5.668, 7.411], [-1.929, 5.864, 7.4], [-1.925, 1.909, 7.481], [-5.79, 5.812, 7.51], [-1.906, 9.589, 7.573], [-1.81, 3.996, 8.725], [1.794, 7.522, 8.752], [-5.799, 3.891, 8.865], [1.938, 3.865, 8.935], [-1.982, 7.631, 8.962], [-3.711, 4.224, 10.141], [-4.003, 11.198, 10.162], [0.025, 3.961, 10.34], [-3.894, 7.709, 10.412], [-0.054, 7.521, 10.366], [-1.952, 1.936, 10.481], [-1.822, 9.703, 11.124], [-5.886, 5.629, 11.253], [0.156, 5.713, 11.87], [-0.551, 0.43, 12.371], [-3.464, 3.463, 12.323], [-2.653, 6.211, 12.562], [-4.831, 9.153, 12.857], [0.482, 8.292, 13.119], [-0.609, 3.24, 13.158], [-6.141, 3.647, 13.602], [-5.409, 6.344, 14.67], [-2.275, 8.771, 14.763], [-0.024, 5.787, 14.959], [-3.269, 3.571, 14.984], [2.967, 7.93, 15.049], [-0.491, 3.038, 16.773], [-2.715, 6.207, 16.695], [-5.076, 9.034, 16.706], [0.326, 8.462, 16.783], [-5.91, 3.761, 16.63], [2.997, 7.916, 18.464], [-3.203, 3.54, 18.464], [-5.446, 6.4, 18.453], [-0.061, 5.737, 18.516], [-2.387, 8.827, 18.47], [-0.52, 2.998, 20.244], [-2.756, 6.235, 20.312], [-5.083, 9.029, 20.299], [0.351, 8.459, 20.265], [-5.875, 3.772, 20.129]]}}], "notes_on_the_results": {"notes": ["at electron barriers under 0.11 eV the Fermi level is inside r²SCAN's own conduction band, whose electrons may hold the barrier up", "in 3 of its 4 cells the two crystals have mixed, so the interface isn't abrupt: the barrier there is that of the mixed layer found, and not of the contact's own crystal and face, and the interface energy includes the heat of that reaction, as far as this thin cell and short search let it go", "the search could add or remove atoms at the chemical potentials given, as if from a reservoir, and the interface energy includes what that gained; had the two crystals been their only source, with pure elements left over, the same cells would give −0.66 J/m², or less if those elements reacted in turn"]}, "run_times": ["structure search with the learned potential PET-MAD, 4 runs (92 to 126 atoms): 384 to 661 s each on 16 vCPUs (AMD EPYC, Intel Xeon).", "r²SCAN relaxation in our DFT code, 4 runs (92 to 126 atoms): 41 to 207 s each on 16 vCPUs (AMD EPYC, Intel Xeon).", "r²SCAN single point in our DFT code (92 atoms): 219 s on 16 vCPUs (AMD EPYC).", "r²SCAN single point in our DFT code, 3 runs (104 to 126 atoms): 107 to 144 s each on 16 vCPUs (AMD EPYC)."]}